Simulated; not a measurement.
{"formula": "PdZr6Cl15", "space_group": "Im-3m", "property": "optical response and colour of a metal", "method": {"name": "r²SCAN+rVV10", "program": "dft", "known_error": "In our tests on 21 metals, its reflectance near 633 nm missed the measured one by 4 percentage points in the median, but by 19 to 28 in copper, TiN and AuAl₂, and in an earlier test by 38 in VN."}, "notes": ["The spectrum is that of independent particles, without local fields or spin–orbit coupling. The free electrons' damping isn't calculated, but taken as 0.1 eV. The transitions between bands are smeared by 0.1 eV, and their lifetimes, which would smooth peaks and dips, are left out.", "A reflectance is a flat surface's at normal incidence, and the colour is that of its mirror reflection in daylight. They and ε are means over polarisations. The film is free-standing and has that mean ε, and the sunlight is AM1.5G. The sphere is far smaller than the wavelength, and a value for a range is a mean over photon energy. The dip is the lowest clear local minimum from 390 to 750 nm, and its place is only rough.", "The lowest plasmon is taken as the first energy at which ε₁ rises through zero with an ε₂ under 2, or under 5 if that zero is sharp. The strongest peak of energy loss can lie far higher. Over 8 eV ε₁ often grazes zero, so the plasmon can be many eV wide, and another zero could have counted. Its energy hasn't been tested against measurement."], "values": {"unscreened_plasma_energy_of_free_electrons_eV": 1.21, "lowest_plasmon_eV": 9.19, "interband_onset_eV": null, "reflectance_percent": {"450 nm": 24, "550 nm": 16, "633 nm": 14, "650 nm": 16}, "permittivity_at_633_nm": {"ε1": 3.4, "ε2": 2.4}, "dip_in_reflectance": {"wavelength_nm": 620, "reflectance_percent": 14}, "interband_ε2": {"0.5 eV": 1.4, "0.75 eV": 0.76, "1 eV": 0.17, "1.25 eV": 3.2, "1.5 eV": 5.3, "2 eV": 2.2, "3 eV": 4.7, "5 eV": 6.5}, "colour_CIELAB": {"L*": 47, "a*": 2, "b*": -12, "C*": 12}, "sunlight_absorbed_by_an_opaque_piece_percent": 80, "daylight_through_a_10_nm_film_percent": 77, "absorption_of_a_small_sphere_in_water_um2_per_um3": {"400 to 700 nm": 11, "700 to 1350 nm": 5.0}, "mean_interband_ε2_from_800_to_2500_nm": 2.1}, "structure": {"cell": {"a": 10.291}, "sites": [["Pd", "2a", 0, 0, 0], ["Zr", "12e", 0.2497, 0, 0], ["Cl", "6b", 0, 0.5, 0.5], ["Cl", "24h", 0, 0.2486, 0.2486]], "relaxed_in": "r²SCAN+rVV10", "starting_structure": "a guess, made by putting other elements into another crystal's structure, and relaxing or resizing it with learned potentials"}, "ground_state": {"method": "r²SCAN+rVV10", "program": "dft", "energy_above_hull_meV_per_atom": 47, "magnetic_order": "none"}, "notes_on_the_results": {"notes": ["The mean ε₁ first rises through zero at 0.47 eV, but with an ε₂ of 2.5 that is too damped to count as a plasmon. With such a loss a zero counts only if its width is under a fifth of its energy, and this one's width is 0.16 eV, which depends on the assumed damping. The lowest zero that is sharp, or has little loss, is the plasmon at 9.19 eV.", "Up to 8 eV, the mean ε₂ of the transitions between bands has local peaks of 5.4 at 1.6 eV, 5.4 at 3.1 eV, 6.9 at 5.0 eV and 5.2 at 7.2 eV. It is already over 1 at 0.3 eV, the lowest energy that is looked at, so no onset is given. But it falls under 1 higher up. Counting only energies below 5 eV, it stays there longest from 3.51 eV, and that stretch ends at 4.45 eV. A clear window, in which it stays under 1 just above the plasmon, is looked for only where the plasmon lies under 5 eV.", "Between 0.5 and 5 eV, a small sphere of it in water absorbs with its most prominent peak at 3.28 eV, where its cross-section for each volume is 40 μm² per μm³ and ε is 0.76 + 3.6i. The sphere's plasmon needs ε₁ near −3.5 and a small ε₂.", "The remaining notes are on the crystal's structure and ground state.", "The ground state's Fermi level lies about 0.2 eV above a gap of about 0.9 eV, with 1 electron between them for every 22 atoms."]}, "run_times": {"this_property": ["r²SCAN+rVV10 single point with independent-particle optics (22 atoms, 5×5×5 k-mesh, 286 bands, k·p interpolation between the k-points): 37 s on 16 vCPUs (Intel Xeon)."]}}